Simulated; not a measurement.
{"step": "HN(CH3)2* → N(CH3)2* + H*", "face": "NiSi(010)", "about": "Part of a network of reactions for the thermal atomic layer deposition of NiSi on itself. The slab was cut from the crystal at rev-vdW-DF2's lattice (a = 5.156, b = 3.364, c = 5.600 Å), and is 6.7 Å thick, with its lowest 40% of atoms held and Ni and Si outermost. In rev-vdW-DF2 its surface energy is 16% above that of the lowest face that was tried, (111), at chemical potentials midway between those of the film's equilibria with its two neighbouring solids. In rev-vdW-DF2's tests of this slab with Cl, CO and an adatom, a finer k-mesh than the energies' moved an energy of adsorption by up to 0.01 eV (0.9%), a wider cell (where the site was the same) by 0.05 eV (3.9%), and more held layers by 0.03 eV (2.3%), where the percentages are of those energies' mean size. Large adsorbates in the wide cell also shift the top atoms sideways, by up to 0.5 Å, which those tests don't cover. ", "method": "Plane-wave PAW DFT in our DFT code. rev-vdW-DF2 made the structures and vibrations, from starts that learned potentials proposed, and r²SCAN+rVV10, optB88-vdW and RPBE are single points on those structures. optB88-vdW is close kin to rev-vdW-DF2, so their agreement shows little, and RPBE has no dispersion, so it binds large fragments too weakly. A star marks what is adsorbed. Each fragment is alone in its cell on a clean face, where a film that grows is crowded and rough. Energies are electronic, with no zero-point energy unless they say so. The slab is Ni40Si40, with its lowest 32 atoms held, in a cell of 1.16 nm² by 22.5 Å, with a dipole correction. Its k-mesh is 2×2 shifted for structures and 3×3 shifted for energies, which are extrapolated from a Gaussian smearing of 0.2 eV. Each energy had a search for lower electronic states. rev-vdW-DF2's also tested for a magnet, and the other methods have spin only where it found one. Wavenumbers are with the slab held still, so by the reduced mass the stretch of a bond to one of its atoms is too low, by up to about half where that atom is much the lighter. Reactants and products are each at their lowest found, and apart, from runs that aren't among those timed here. Free molecules and solids were relaxed in rev-vdW-DF2 too, in cells and meshes of their own, and each method has one cutoff for them and the slab. Atoms count as bonded within 1.22 times the sum of their covalent radii plus 0.1 Å, and hollows of different stacking aren't told apart.", "search": "The learned potential PET-MAD began 18 scans and 40 guesses with the bonds half made, and refined the lowest, which it also tried at 24 other places. Another learned potential climbed from 32 copies of the lowest tops. DFT tried 2 of the lowest paths, and a lower one may exist. Moves between sites and conformers are taken to be faster than the step. One calculator jumped between all these structures, which is the likely cause of any warning on its trajectory's energy.", "known_errors": ["Against 15 barriers of small molecules on Ru, Rh, Ir and NiAl, derived from measurements (three are those of functionals that match molecular beams, one of them RPBE), the mean absolute error was 0.41 eV (46% of the mean size) in rev-vdW-DF2, 0.50 (55%) in r²SCAN+rVV10, 0.35 (39%) in optB88-vdW and 0.16 (18%) in RPBE. On average rev-vdW-DF2 put the 7 from the gas 0.56 eV (77%) too low, the 5 splittings on the surface 0.29 eV (31%) too low and the 3 recombinations 0.28 eV (22%) too high. In rev-vdW-DF2, 29 differences between them of over 0.2 eV (0.87 on average) were 58% off, and 86% had the right sign. So rev-vdW-DF2 missed our pass mark (0.2 eV and 25%, with differences under 50% off and 85% right in sign). RPBE met it. Trends between faces are barely tested. No measured case had a halogen, a precursor or a large ligand, or was on Mo or a silicide.", "A random 162 steps were searched again on PET-MAD alone, about three times as hard and from another seed. In rev-vdW-DF2 its top was over 0.1 eV lower (about 14% of a typical barrier) in 24, and that much higher in 11. Only 10 of the lower ones were converged saddles that lead to the products, and those were at most 0.5 eV lower.", "As a test of the program alone, VASP made r²SCAN+rVV10 single points on the same structures for 1099 steps of smaller fragments without spin. Its barriers differed from our DFT code's by a mean 0.004 eV (0.6% of their mean size), and by at most 0.03."], "outcome": "The top is a saddle that was converged on DFT's forces, with a negative curvature along its mode. DFT relaxations from its two sides gave the structures before and after it. Those could stop at 0.05 eV/Å, so either may be a shelf and no true minimum.", "top_above_the_reactants_eV": {"rev-vdW-DF2": 0.6, "r²SCAN+rVV10": 0.6, "optB88-vdW": 0.61, "RPBE": 0.69, "range": "0.09 eV, 14% of their mean size (0.01 eV without RPBE)"}, "top_above_the_free_molecule_eV": {"rev-vdW-DF2": -0.85, "r²SCAN+rVV10": -1.08, "optB88-vdW": -0.85, "RPBE": 0.14, "range": "1.22 eV, 167% of their mean size (0.23 eV without RPBE)", "signs": "differ, but only by RPBE's"}, "reaction_energy_eV": {"rev-vdW-DF2": -0.21, "r²SCAN+rVV10": -0.3, "optB88-vdW": -0.24, "RPBE": -0.01, "range": "0.29 eV, 153% of their mean size (0.09 eV without RPBE)", "signs": "too near zero to tell"}, "rates": {"about": "By transition-state theory, at kT/h over the highest in free energy of the top and the two sides, with no tunnelling, diffusion or count of equivalent paths. Where two fragments meet, a constant is per site, and is to be multiplied by both coverages. The adsorbate's atoms vibrate harmonically on a rigid slab, with imaginary modes and those under 50 cm⁻¹ raised to that, which understates the entropy of what is loosely bound.", "°C": [200, 300, 400], "forward": {"rev-vdW-DF2_zero_point_change_to_the_top_eV": -0.21, "rev-vdW-DF2_prefactor_over_the_top_at_300_°C_per_s": "4.0e+12", "log10_rate_constant_per_s": {"rev-vdW-DF2": [8.4, 9.2, 9.8], "r²SCAN+rVV10": [8.4, 9.2, 9.8], "optB88-vdW": [8.4, 9.2, 9.7], "RPBE": [7.4, 8.4, 9.1], "range": [1.0, 0.8, 0.7], "range_without_RPBE": [0.0, 0.0, 0.1]}}, "backward": {"rev-vdW-DF2_zero_point_change_to_the_top_eV": -0.05, "rev-vdW-DF2_prefactor_over_the_top_at_300_°C_per_s": "1.4e+13", "log10_rate_constant_per_s": {"rev-vdW-DF2": [5.0, 6.5, 7.5], "r²SCAN+rVV10": [4.1, 5.7, 6.8], "optB88-vdW": [4.7, 6.2, 7.3], "RPBE": [6.2, 7.4, 8.3], "range": [2.1, 1.7, 1.5], "range_without_RPBE": [0.9, 0.8, 0.7]}}, "from_the_gas": {"about": "Of an ideal gas that is trapped at every collision, and then either leaves or takes this step, on 15 sites a nm².", "collisions_per_site_and_s_at_10_Pa": [12000.0, 11000.0, 10000.0], "log10_chance_per_collision": {"rev-vdW-DF2": [0.0, 0.0, 0.0], "r²SCAN+rVV10": [0.0, 0.0, 0.0], "optB88-vdW": [0.0, 0.0, 0.0], "RPBE": [-5.0, -4.8, -4.7], "range": [5.0, 4.8, 4.7], "range_without_RPBE": [0.0, 0.0, 0.0]}}}, "in_rev-vdW-DF2": {"apart": {"HN(CH3)2*": "N to 1 Si", "N(CH3)2*": "N to 2 Si", "H*": "H to 1 Si"}, "along_the_path": {"before": {"eV_against_the_top_on_the_structures_mesh": -0.53, "parting_N5–H6_Å": 1.04, "bonded": "N to 1 Si"}, "top": {"eV_against_the_top_on_the_structures_mesh": 0.0, "parting_N5–H6_Å": 1.48, "bonded": "N to 1 Si; H to 1 Si"}, "after": {"eV_against_the_top_on_the_structures_mesh": -0.67, "parting_N5–H6_Å": 2.84, "bonded": "N to 1 Si; H to 1 Si"}}, "at_the_top": {"bonds_to_the_slab_Å": {"N5–Si(s)": [1.85], "H6–Si(s)": [1.7]}, "own_bonds_Å": {"C1–N5": 1.47, "N5–C7": 1.46}, "bader_charge_e": -0.65, "bader_charges_e": {"C1": 0.3, "N5": -1.27, "C7": 0.3}, "work_function_eV": {"clean": 5.01, "with_it": 4.3}, "largest_move_of_a_slab_atom_Å": 0.17, "wavenumbers_cm-1": "1123i 100 127 138 190 207 265 278 407 513 890 955 1025 1075 1103 1131 1200 1214 1377 1394 1406 1421 1425 1443 2814 2913 2937 2982 2990 2992", "structure_Å": "C1 0.00 0.00 2.70; H2 0.45 -0.63 3.49; H3 -0.79 -0.57 2.20; H4 -0.45 0.89 3.17; N5 1.04 0.37 1.73; H6 1.72 -0.87 1.32; C7 2.16 1.07 2.36; H8 3.05 1.03 1.70; H9 1.94 2.13 2.54; H10 2.42 0.58 3.32; Si(s) 0.46 0.95 0.08; Si(s) 2.62 -1.61 0.08"}}, "notes": ["No barrier was sought between the gas and its adsorbed state."], "run_times": ["a search for a fragment's poses with the learned potential PET-MAD (90 atoms): 405 s on 16 vCPUs (AMD EPYC).", "a search for a step's saddles with the learned potential PET-MAD (90 atoms): 1,905 s on 16 vCPUs (Intel Xeon).", "rev-vdW-DF2 search for a saddle and its ends in our DFT code, with the learned potential PET-MAD choosing the steps (90 atoms): 984 s on 16 vCPUs (Intel Xeon).", "rev-vdW-DF2 relaxation of a slab in our DFT code (80 atoms): 40 s on 16 vCPUs (Intel Xeon).", "rev-vdW-DF2 single point on a slab in our DFT code, with a search for lower electronic states, 3 runs (80 to 90 atoms): 25 to 485 s each on 16 vCPUs (AMD EPYC, Intel Xeon).", "r²SCAN+rVV10 single point on a slab in our DFT code, with a search for lower electronic states, 2 runs (80 to 90 atoms): 133 to 243 s each on 16 vCPUs (AMD EPYC, Intel Xeon).", "optB88-vdW single point on a slab in our DFT code, with a search for lower electronic states, 2 runs (80 to 90 atoms): 48 to 67 s each on 16 vCPUs (Intel Xeon).", "RPBE single point on a slab in our DFT code, with a search for lower electronic states, 2 runs (80 to 90 atoms): 28 to 56 s each on 16 vCPUs (AMD EPYC, Intel Xeon).", "searches for saddles and their ends with a learned potential, and not DFT (90 atoms): 15 s on one shared H100.", "rev-vdW-DF2 force constants of an adsorbate by finite differences in our DFT code, 2 runs (90 atoms): 825 to 1,076 s each on 16 vCPUs (Intel Xeon)."]}